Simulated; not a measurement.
{"formula": "GdLu3S6", "space_group": "P2_1/m", "property": "relaxed structure and formation energy", "method": {"name": "r²SCAN", "program": "dft", "known_error": "On compounds other than oxides and halides in our tests, it missed measured formation enthalpies by 0.06 eV per atom and volumes by 1.6% on average. Its competing phases and elements may have used one too. Put on one zero, their energies agreed within 0.13 meV per atom in nine of ten, but about one magnetic run in fifty ended in another state."}, "notes": ["A learned potential took the relaxation's first steps, and DFT finished it. No distortion of lower symmetry was looked for, except any that an order of spins or orbitals brings, so the crystal may be unstable against one.", "The hull is built from a list of measured and predicted phases of these elements, in the same method. Most of those were relaxed by a learned potential and then loosely by DFT, which in a few left the potential's cell as it was.", "A label such as Lu1 counts that element's sites, in the structure's order.", "Our list of phases has no other structure of this formula, so none was compared.", "The gap in r²SCAN is typically 20 to 30% too narrow, by our tests.", "r²SCAN can choose the wrong magnetic order, or give one to a crystal that really has none."], "caution": "Some of these results are doubtful; see the notes after them.", "structure": {"cell": {"a": 10.881, "b": 3.884, "c": 11.114, "beta": 109.04}, "sites": [["Gd", "2e", 0.0472, 0.25, 0.1941], ["Lu", "2e", 0.161, 0.25, 0.5859], ["Lu", "2e", 0.4383, 0.25, 0.333], ["Lu", "2e", 0.6815, 0.25, 0.0014], ["S", "2e", 0.1153, 0.25, 0.9635], ["S", "2e", 0.3948, 0.25, 0.5602], ["S", "2e", 0.4769, 0.25, 0.1126], ["S", "2e", 0.7379, 0.25, 0.7728], ["S", "2e", 0.8038, 0.25, 0.2507], ["S", "2e", 0.9188, 0.25, 0.5945]], "relaxed_in": "r²SCAN", "before_relaxation": {"source": "a measured one from the Crystallography Open Database", "space_group": "P2_1/m", "cell": {"a": 10.915, "b": 3.902, "c": 11.18, "beta": 108.73}, "sites": [["Gd", "2e", 0.0474, 0.25, 0.1973], ["Lu", "2e", 0.1606, 0.25, 0.5844], ["Lu", "2e", 0.4373, 0.25, 0.3332], ["Lu", "2e", 0.6821, 0.25, 0.0031], ["S", "2e", 0.1131, 0.25, 0.9623], ["S", "2e", 0.3949, 0.25, 0.5604], ["S", "2e", 0.4804, 0.25, 0.1155], ["S", "2e", 0.7408, 0.25, 0.7729], ["S", "2e", 0.8077, 0.25, 0.2532], ["S", "2e", 0.9183, 0.25, 0.5959]]}}, "values": {"formation_energy_eV_per_atom": -2.335, "energy_above_hull_meV_per_atom": 3, "cohesive_energy_eV_per_atom": 5.81, "band_gap_eV": 1.28, "gap_is_direct": true, "least_direct_gap_eV": 1.28, "density_g_per_cm3": 6.54, "volume_Å3_per_atom": 22.2, "magnetic_order": "ferromagnetic", "kind_of_order_is_decided_in_this_method": false, "net_moment_μB_per_formula_unit": 7.0, "dimensions_of_bonding": 3, "is_polar": false, "nearest_neighbours_Å": {"Lu–S": 2.6, "Gd–S": 2.82}, "neighbours": {"Gd": "8 S at 2.82 to 2.98 Å", "Lu1 and Lu2": "6 S at 2.60 to 2.72 Å [LuS₆ octahedron, angles 83 to 98°]", "Lu3": "7 S at 2.63 to 2.88 Å", "S1": "3 Gd (2 at 2.82 and 1 at 2.89 Å) and 2 Lu at 2.87 Å", "S2 and S3": "4 Lu at 2.62 to 2.88 Å", "S4": "3 Lu (2 at 2.71 and 1 at 2.80 Å) and 2 Gd at 2.97 Å", "S5": "3 Lu (2 at 2.60 and 1 at 2.65 Å) and 1 Gd at 2.91 Å", "S6": "3 Lu (1 at 2.67 and 2 at 2.72 Å) and 2 Gd at 2.98 Å"}, "shortest_distances_of_other_pairs_Å": {"Gd–Lu": 3.86, "Gd–Gd": 3.88, "Lu–Lu": 3.88}, "lowest_mixture_of_other_formulas": [{"formula": "Lu2S3", "space_group": "Fddd", "share_of_atoms": 0.5, "formation_energy_eV_per_atom": -2.325, "structure_is_by_analogy": true}, {"formula": "GdLuS3", "space_group": "P2_1/m", "share_of_atoms": 0.5, "formation_energy_eV_per_atom": -2.35, "structure_is_by_analogy": true}], "energy_above_that_mixture_meV_per_atom": 3}, "measured": ["Measured at an unlisted temperature: a = 10.915 Å, b = 3.902 Å, c = 11.180 Å and β = 108.73° (Rodier et al., Materials Research Bulletin 11, 1209, 1976; COD 1542031). The relaxed volume is 1.5% smaller. In the measured cell, the relaxed fractional coordinates put every atom within 0.05 Å of its measured place.", "Measured: volume 22.55 Å³/atom (diffraction)."], "notes_on_the_results": {"notes": ["The lowest orders that were compared lie within 1 meV per magnetic atom of each other, so in this method the crystal would order only below about 10 K, if at all, unless other pairs of spins couple more strongly.", "Through its 8 S, Gd shares faces with 2 Gd and 1 Lu, edges with 2 Gd and 6 Lu, and corners with 6 Lu. Through its 6 S, Lu1 shares edges with 3 Gd and 4 Lu, and corners with 2 Gd and 5 Lu (Lu–S–Lu 119 to 130°). Through its 6 S, Lu2 shares edges with 1 Gd and 6 Lu, and corners with 2 Gd and 4 Lu (Lu–S–Lu 119 to 142°). Through its 7 S, Lu3 shares a face with 1 Gd, edges with 2 Gd and 6 Lu, and corners with 2 Gd and 3 Lu.", "The formation energy is relative to ferromagnetic hcp Gd, hcp Lu (ferromagnetic in r²SCAN, unlike the real metal; the moments lower that metal by about 25 meV per Lu atom) and orthorhombic S₈.", "The relaxed crystal is itself among the listed phases, one from the Materials Project, and the Materials Project or the COD lists a sample in its space group.", "The magnetic order is undecided, since the lowest states are too close to rank with confidence.", "The gap depends on the order: in r²SCAN and on the same k-points, another state, with opposed spins and no net moment, has a gap that is 0.05 eV wider.", "The band gap is direct, at Γ. Both edges of the gap belong to the majority spin."]}, "run_times": {"relaxation_and_ground_state": ["r²SCAN single point, 4 runs (20 atoms, 24 k-points, spin-polarised): from 35 s to 49 s (both of those: light settings) on 4 vCPUs (AMD EPYC), summing to 2.7 min.", "r²SCAN single point, 11 runs (spin-polarised): from 10 s (20 atoms, 32 k-points, light settings) to 36 s (40 atoms, 50 k-points) on 16 vCPUs, summing to 4.0 min.", "r²SCAN relaxation (20 atoms, 24 k-points, spin-polarised, 6 steps): 22 s on 16 vCPUs (AMD EPYC).", "r²SCAN single point with band energies, 2 runs (20 atoms, 100 k-points, spin-polarised): 32 s (bands at 5 k-points) and 47 s (bands at 57 k-points) on 16 vCPUs (AMD EPYC).", "Together these used 1.7 vCPU-hours."]}}